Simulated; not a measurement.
{"formula": "MgSn(BO3)2", "space_group": "R-3", "property": "point defect", "of": {"defect": "Mg on Sn's site"}, "method": {"name": "HSE06 supercell at one k-point, with the atoms held where r²SCAN left them after a search in PBEsol, and corrected for its size", "program": "VASP 6.6.1, with our DFT code for the band gap and the permittivities, and pydefect 0.10.1 for the correction", "known_error": "This sort of defect wasn't checked systematically, but donors' levels deeper than 0.1 eV were 0.3 eV from measured ones on average, and anion vacancies' 0.5 eV; it binds localised holes less deeply than our study in r²SCAN, by up to 2 eV in the widest gaps."}, "notes": ["Charges from +2 to −2 were calculated, in a supercell of 110 atoms whose images lie 10.3 Å apart. There, at one mean-value k-point, away from Γ, VASP relaxed 18 defect structures with PBEsol, and then, with r²SCAN, the best at each charge that the defect held. A relaxation stops, often at its first step in the second functional, once it is predicted to gain under 4 meV more in the first or 8 meV in the second, and that gain is counted. One that runs out of steps may have up to 50 meV left. The size correction (after Kumagai and Oba) uses a static permittivity of 7.4 to 8.4 by axis.", "VASP then ran HSE06 on four of the defect's structures and on the perfect cell, with the atoms held. Those are the states that were stable in r²SCAN or might become so, and the hybrid hasn't tested any other charge. The valence-band top is the perfect cell's highest level, moved by r²SCAN's step from its k-point to the true top, and the gap of 5.8 eV is HSE06's by our DFT code. These values leave out spin–orbit coupling, which hardly changes the ground state's gap.", "The remaining notes are on the crystal's structure and ground state.", "The gap in r²SCAN is typically 20 to 30% too narrow, by our tests."], "caution": "Some of these results are doubtful; see the notes after them.", "structure": {"cell": {"a": 4.715, "c": 14.937}, "sites": [["Mg", "3a", 0, 0, 0], ["Sn", "3b", 0, 0, 0.5], ["B", "6c", 0, 0, 0.248], ["O", "18f", 0.0024, 0.2932, 0.2485]], "relaxed_in": "r²SCAN", "starting_structure": "a calculated one from the Materials Project"}, "values": {"stable_charges": null, "transition_levels": null}, "ground_state": {"method": "r²SCAN", "program": "our DFT code", "energy_above_hull_meV_per_atom": 0, "magnetic_order": "none"}, "notes_on_the_results": {"notes": ["Its levels in HSE06 aren't settled, since not every run finished soundly.", "Counting from the valence-band top, the study from r²SCAN's energies, in the same gap, has (+1/−1) unsettled at 0.96 eV; (−1/−2) at 2.53 eV. That study's energy at a charge of −1 isn't plain r²SCAN's, whose self-interaction tends to spread a carrier. The trapped hole's energy is taken from its orbital, as calculated in the same structure without that carrier. Not all of that study's levels are settled.", "These further numbers aren't settled. By HSE06's own states, at 0, −1 and −2, (0/−1) lies 0.74 eV above the valence-band top, and (−1/−2) lies 1.69 eV above the valence-band top."]}, "run_times": {"this_property": ["Our DFT code, r²SCAN single point (10 atoms, 100 k-points): 6 s on 4 vCPUs (AMD EPYC).", "Our DFT code, HSE06 single point with band energies (10 atoms, 4×4×4 k-mesh, bands at 1 k-point): 15 s on 16 vCPUs (AMD EPYC).", "Our DFT code, r²SCAN single point with band energies (10 atoms, 200 k-points, bands at 4 k-points): 8 s on 4 vCPUs (AMD EPYC).", "Our DFT code, r²SCAN DFPT Γ-point phonons, permittivity and Born charges with their ground state (10 atoms, 100 k-points, further k-points of its own for the field's response): 16 s on 16 vCPUs (AMD EPYC).", "pydefect, finite-size charge corrections, 25 runs: 2 to 13 s each on 4 vCPUs, summing to 98 s.", "Its runs, timed or not, include those on the perfect crystal, and the semilocal search for the defect's structures."]}}